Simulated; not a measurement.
{"property": "binding of a point defect to a dislocation", "host": "Si", "host_structure": "diamond-cubic", "dislocation": "perfect screw dislocation", "burgers_vector": "1/2⟨110⟩, 3.85 Å long", "line": "⟨110⟩", "form": "glide set, reconstructed with a double period, which in r²SCAN lies 0.08 eV/Å above the lowest form found", "defect": "Cr in place of Si", "series": ["Substitutes for Si, and its vacancy, at the perfect screw dislocation (glide set) in Si, by defect", "Cr in place of Si at the dislocations of Si, by dislocation", "Substitutional Cr at the perfect screw dislocation (glide set) in diamond-cubic elements, by host"], "definition": "The defect's energy in the perfect crystal less that at its best place found at the core, each over the same cell without it, so that a positive value means attraction. The defect is defined by the atoms added and removed, and may take any shape. The main value has the Fermi level at the middle of each method's own gap, and on each side the charge that HSE06 makes stable there, among those found. The cores' own bands keep their filling.", "cell": "A periodic cell of 576 atoms, 15.4 Å long along the line, has two straight dislocations of opposite sign. Each lies 19 Å from the nearest other, and the cell was strained to cancel its mean stress, except along the line. They were begun undissociated, and the cell is too small for widely split partials. One dislocation takes the defect.", "method": "Plane-wave PAW DFT in our DFT code, at 0 K, with no vibrations or spin–orbit coupling. Every run has a cutoff of 330 eV (the middle of its fade, and below the program's default for many elements) and Gaussian smearing of 0.01 eV. r²SCAN relaxed the structures, at its own lattice. The values in HSE06 and a dielectric-dependent r²SCAN hybrid (8.5% exact exchange, which is 1/ε∞ in r²SCAN) are single points on those. Each supercell's energy follows our DFT code's search for lower electronic states, magnetic ones included. The reference is a perfect supercell of 576 atoms with the same length along the line. Forces are under 0.02 eV/Å, at the k-point (¼, ¼, ¼). Charged cells have Kumagai and Oba's correction, with r²SCAN's static permittivity (a mean of 11.7), and the two cells are aligned by the potential at the atoms farthest from the cores. A charge counts only where our own test finds its carriers bound to the defect, and not spread through the cell or along a core. A carrier that only a hybrid's own relaxation would trap is missed.", "search": "At the core the learned potential PET-OMat made 63 relaxations, from unlike sites and from random leaps. At each charge of the main search another learned potential relaxed 43 starts. DFT relaxed 15 structures: the lowest of those and some sites picked for their strain or bonding, and at other charges its own lowest and some with a bond opened. The perfect crystal was searched likewise, with 10 in DFT.", "known_errors": "This kind of calculation missed its small check against measurements. In Si, r²SCAN binds neutral O 44% and neutral B 90% more strongly than measured, and neutral Au 53% more weakly, though measurements average over sites. A weaker check of sites, mostly against images of nitride alloys, passed with 9 of 10: in eight cases in GaN, AlN and diamond (four from one experiment) r²SCAN puts the solute on the observed side of the core, as its size alone would, and in GaN it picks the dislocation that gathers more Al, but not the one that gathers more Mg. Binding energies in other hosts, and the charge levels, are unchecked. In 15 repeats, a cell with 1.8 times the atoms changed r²SCAN's binding by 0.025 eV (3%) on average, and by up to 0.08 eV (20%) for a charged dopant in GaAs. In 5, a longer line changed it by 0.016 eV (1%) on average. In 29 random cases, two searches from different seeds, one twice as wide and neither with exchanges of atoms, gave main values within 0.05 eV in 25. For a vacancy and an interstitial in SiC they differed by 0.6 and 0.7 eV (19 and 66%). In 6 cases the energy at some charge differed by over 0.1 eV, so the other charges and the levels are less sure. On 67 bindings in 14 semiconductors, r²SCAN in VASP differed by 0.024 eV (2%) on average, and at most by 0.18 eV (43%), for Cu in InP. That leaves out five in which VASP ended in another spin state, and those in which it gave no value. In 58 tests of r²SCAN, PBEsol and RPBE on small cells, these settings gave forces within 0.5% of those at 600 eV with the default cores.", "charge": {"at_the_core": -1, "in_the_perfect_crystal": 0}, "binding_energy_eV": {"r²SCAN": 1.02, "HSE06": 1.2, "dielectric-dependent r²SCAN hybrid": 1.11}, "agreement": "All find attraction. They span 0.18 eV, or 16% of their mean size.", "by_charge": {"+2": {"r²SCAN at the core": "leaves holes in a band", "r²SCAN in the perfect crystal": "leaves holes in a band"}, "0": {"r²SCAN at the core": "4 Si at 2.43–2.52 Å, 4.0 μB", "r²SCAN in the perfect crystal": "4 Si at 2.41–2.42 Å, 2.0 μB", "binding_eV": {"r²SCAN": 0.82, "HSE06": 0.95}}, "−1": {"r²SCAN at the core": "4 Si at 2.35–2.54 Å, 3.0 μB", "r²SCAN in the perfect crystal": "4 Si at 2.39–2.42 Å, 3.0 μB", "binding_eV": {"r²SCAN": 1.41, "HSE06": 1.5}}, "−2": {"r²SCAN at the core": "leaves electrons in a band", "r²SCAN in the perfect crystal": "leaves electrons in a band"}}, "charge_levels": {"about": "Transitions between the charges that count, in eV above the perfect crystal's valence edge, so with no shallow, hydrogen-like ones. HSE06 has only the charges that r²SCAN makes stable in or near its gap, at the core or in the crystal. The core's are given only within the window in which the clean core stays neutral, as judged by the clean array's bands and by opening a bond to trap two carriers.", "r²SCAN": {"crystal's_gap": 0.77, "in_the_perfect_crystal": {"0/−1": 0.77}, "window": [0.21, 0.57], "at_the_core": "none found", "binding_eV_with_the_Fermi_level_at_the_window's_ends": [0.85, 1.21]}, "HSE06": {"crystal's_gap": 1.15, "in_the_perfect_crystal": {"0/−1": 0.88}, "window": [0.22, 0.95], "at_the_core": {"0/−1": 0.33}, "binding_eV_with_the_Fermi_level_at_the_window's_ends": [0.95, 1.5]}}, "by_place": {"about": "r²SCAN's binding at each unlike place that it relaxed, with the charge 0 there and in the perfect crystal.", "columns": ["x from the core's middle (Å)", "y", "the clean site's volume (% over the crystal's)", "nearest atoms", "binding (eV)"], "rows": [[0.5, -0.8, 4.5, "4 Si at 2.43–2.52 Å, with 4 μB, for 2 in the crystal", 0.82], [1.0, -0.2, 4.7, "5 Si at 2.43–2.94 Å, with 4 μB, for 2 in the crystal", 0.82], [0.7, -2.4, 4.9, "4 Si at 2.43–2.53 Å, with 4 μB, for 2 in the crystal", 0.74], [2.8, 2.2, 1.9, "5 Si at 2.44–2.85 Å", 0.7], [-3.8, 0.4, -3.7, "4 Si at 2.35–2.46 Å", 0.35], [-9.4, -9.8, 0.1, "4 Si at 2.41–2.42 Å", 0.03, "between the dislocations"]]}, "structures_in_r²SCAN": {"about": "Of the main states. Atoms are given in Å from the guest, with z along the line, and at the core y normal to {111}. The crystal's nearest neighbours are 2.36 Å apart. A Löwdin charge depends on its basis, and suits only a comparison of the two places.", "clean_core": {"period_ang": 7.7, "in_7.70_ang_of_line": {"rings_of_3_4_5_or_7_atoms": {"5": 4, "7": 8}, "atoms_without_their_four_usual_neighbours": {}}, "shortest_and_longest_bonds_ang": {"Si–Si": [2.29, 2.52]}, "least_and_greatest_bond_angle_deg": [92, 126]}, "at_the_core": {"ang_from_the_core's_middle": 0.7, "clean_site's_Voronoi_volume_percent_over_the_crystal's": 4.5, "clean_site's_neighbours": {"Si": 4}, "electron's_potential_energy_at_the_clean_site_over_the_far_atoms'_eV": -0.15, "nearest_atoms": "4 Si at 2.35–2.54 Å", "ang_off_its_site": 0.48, "host_atoms_that_moved_over_0.3_bonds": 0, "Lowdin_charge_e": 0.72, "moment_added_to_the_cell_muB": 3.0, "guest's_Hirshfeld_moment_muB": 3.14, "charge_correction_eV": 0.06, "atoms": ["Cr 0.00 0.00 0.00", "Si -0.94 1.18 -1.80", "Si 0.24 -2.04 -1.34", "Si 2.25 0.90 -0.41", "Si 0.42 0.20 2.49", "Si -2.99 0.29 -0.56", "Si 1.40 -2.91 0.64", "Si 0.31 -2.14 2.56", "Si -3.06 -2.04 0.00", "Si -1.02 3.46 -1.29", "Si 3.63 0.23 1.34", "Si -1.94 -2.89 -1.82", "Si 2.29 3.26 0.07", "Si -1.92 -2.84 2.06", "Si -1.18 1.19 3.80", "Si 3.41 0.18 -2.45"]}, "in_the_perfect_crystal": {"nearest_atoms": "4 Si at 2.41–2.42 Å", "ang_off_its_site": 0.0, "host_atoms_that_moved_over_0.3_bonds": 0, "Lowdin_charge_e": 0.72, "moment_added_to_the_cell_muB": 2.0, "guest's_Hirshfeld_moment_muB": 2.75, "relaxation_volume_from_the_cell's_pressure_ang3": 3.4, "atoms": ["Cr 0.00 0.00 0.00", "Si 1.14 -0.81 1.97", "Si 1.14 -0.81 -1.97", "Si 0.00 2.41 0.00", "Si -2.28 -0.81 0.00", "Si 0.00 0.00 3.86", "Si 0.00 0.00 -3.86", "Si -1.12 3.15 1.93", "Si -3.34 0.00 1.93", "Si -1.12 3.15 -1.93", "Si -3.34 0.00 -1.93", "Si 2.23 3.15 0.00", "Si 3.35 0.00 1.93", "Si -2.23 -3.16 0.00", "Si 3.35 0.00 -1.93", "Si 1.12 -3.16 1.93", "Si 1.12 -3.16 -1.93"]}}, "run_times": ["r²SCAN relaxation of the host alone in the dipole's cell, with a search for lower electronic states, in our DFT code (576 atoms): 301 s on 32 vCPUs (AMD EPYC).", "a search of a defect's sites and shapes, with the learned potential PET-OMat, 2 runs (576 atoms): 249 to 277 s each on 16 vCPUs (AMD EPYC).", "r²SCAN relaxation of the defect in the dipole's cell, with a search for lower electronic states, in our DFT code, 14 runs (576 atoms): 51 to 159 s each on one H100.", "relaxations with a learned potential, and not DFT, 8 runs (576 atoms): 4 to 12 s each on one shared H100.", "r²SCAN relaxation of the defect in the dipole's cell, with a search for lower electronic states, in our DFT code (576 atoms): 2,014 s on 32 vCPUs (AMD EPYC 9755).", "HSE06 single point of the defect in the dipole's cell, with a search for lower electronic states, in our DFT code, 2 runs (576 atoms): 123 to 144 s each on one H100.", "HSE06 single point of the host alone in the dipole's cell, with a search for lower electronic states, in our DFT code (576 atoms): 44 s on one H200.", "r²SCAN relaxation of carriers that the clean core traps, in the dipole's cell, with a search for lower electronic states, in our DFT code, 2 runs (576 atoms): 362 to 719 s each on 32 vCPUs (AMD EPYC).", "dielectric-dependent r²SCAN hybrid single point of the defect in the dipole's cell, with a search for lower electronic states, in our DFT code (576 atoms): 78 s on one H100.", "dielectric-dependent r²SCAN hybrid single point of the host alone in the dipole's cell, with a search for lower electronic states, in our DFT code (576 atoms): 59 s on one H200.", "r²SCAN relaxation of the host alone in the perfect supercell, with a search for lower electronic states, in our DFT code (576 atoms): 321 s on 32 vCPUs (AMD EPYC).", "r²SCAN relaxation of the defect in the perfect supercell, with a search for lower electronic states, in our DFT code, 10 runs (576 atoms): 45 to 142 s each on one H100.", "HSE06 single point of the defect in the perfect supercell, with a search for lower electronic states, in our DFT code, 2 runs (576 atoms): 64 to 73 s each on one H100.", "HSE06 single point of the host alone in the perfect supercell, with a search for lower electronic states, in our DFT code (576 atoms): 47 s on one H100.", "dielectric-dependent r²SCAN hybrid single point of the defect in the perfect supercell, with a search for lower electronic states, in our DFT code (576 atoms): 166 s on one H100.", "dielectric-dependent r²SCAN hybrid single point of the host alone in the perfect supercell, with a search for lower electronic states, in our DFT code (576 atoms): 56 s on one H200."]}